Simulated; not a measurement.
{"formula": "BaY4Si5O17", "space_group": "P2_1/m", "property": "elastic stiffness", "method": {"name": "r²SCAN, from the stresses under strains of about 1% with the atoms relaxed, at 0 K", "program": "dft", "known_error": "In our tests of r²SCAN on semiconductors and insulators without moments, the bulk modulus was typically 6% from the measured one (167 crystals), and the shear modulus 4%, mostly too high (57)."}, "notes": ["The constants are the independent ones, in Voigt's notation, with x along a and y in the plane of a and b.", "The first three moduli are a polycrystal's, as Hill's means of Reuss's and Voigt's bounds, and they give the sound speeds and the Debye temperature. The hydrostatic bulk modulus is a single crystal's, in the limit of zero pressure. The minimum conductivity is Cahill's estimate of what vibrations alone would carry in the same solid fully disordered, at high temperature, and isn't the crystal's.", "An elastically stable crystal can still have unstable vibrations.", "The remaining notes are on the crystal's structure and ground state.", "The gap in r²SCAN is typically 20 to 30% too narrow, by our tests."], "structure": {"cell": {"a": 5.542, "b": 19.794, "c": 6.881, "beta": 106.65}, "sites": [["Ba", "2e", 0.2433, 0.25, 0.3107], ["Y", "4f", 0.3011, 0.0389, 0.6182], ["Y", "4f", 0.3523, 0.6584, 0.0185], ["Si", "2e", 0.0644, 0.25, 0.7807], ["Si", "4f", 0.1968, 0.0608, 0.0956], ["Si", "4f", 0.2284, 0.6358, 0.4927], ["O", "2a", 0, 0, 0], ["O", "2e", 0.3559, 0.25, 0.9186], ["O", "2e", 0.8665, 0.25, 0.9142], ["O", "4f", 0.0184, 0.1837, 0.6304], ["O", "4f", 0.0437, 0.1284, 0.1151], ["O", "4f", 0.1031, 0.5635, 0.5188], ["O", "4f", 0.3624, 0.6735, 0.703], ["O", "4f", 0.3696, 0.0732, 0.9412], ["O", "4f", 0.3741, 0.0342, 0.3131], ["O", "4f", 0.4194, 0.6295, 0.3516]], "relaxed_in": "r²SCAN", "starting_structure": "a calculated one from the Materials Project"}, "values": {"bulk_modulus_GPa": 118, "shear_modulus_GPa": 53.5, "young_modulus_GPa": 139, "poisson_ratio": 0.3, "elastically_stable": true, "elastic_constants_GPa": {"C11": 190, "C12": 85.6, "C13": 90.0, "C22": 156, "C23": 71.1, "C33": 246, "C44": 44.2, "C55": 62.3, "C66": 63.3, "C15": 10.5, "C25": 19.1, "C35": -16.8, "C46": 18.2}, "density_g_per_cm3": 4.16, "hydrostatic_bulk_modulus_GPa": 115, "bulk_modulus_bounds_GPa": [115, 121], "shear_modulus_bounds_GPa": [49.9, 57.0], "universal_anisotropy_index": 0.75, "bulk_over_shear_modulus": 2.21, "young_moduli_along_x_y_z_GPa": [130, 108, 185], "linear_compressibilities_along_x_y_z_per_TPa": [2.51, 4.37, 1.8], "longitudinal_sound_speed_km_per_s": 6.75, "transverse_sound_speed_km_per_s": 3.59, "mean_sound_speed_km_per_s": 4.01, "debye_temperature_K": 502, "minimum_lattice_thermal_conductivity_W_per_m_K": 1.4}, "ground_state": {"method": "r²SCAN", "program": "dft", "energy_above_hull_meV_per_atom": 0, "magnetic_order": "none"}, "run_times": {"this_property": ["r²SCAN relaxation in a fixed cell for the elastic constants, 9 runs (54 atoms, 24 k-points): from 35 s (3 steps) to 3.3 min (7 steps) on 16 vCPUs (AMD EPYC), summing to 11 min."]}}